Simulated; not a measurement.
{"series": "F crossing amorphous Ta–Si–N with about 2.5 to 3 Ta to each Si", "what_changes": "the share of N", "about": "These values are gathered from the members' own records, and the series may have further members that aren't given here. A pair of members is compared in the methods that have both. The methods disagree on it if two put it in opposite orders, each by more than any stated margin, and it's otherwise too close to tell if one is within that margin. Signs are counted likewise. A percentage is null where the mean size is within the margin. Agreement between methods doesn't show that they're right.", "quantities": [{"quantity": "the solution energy at a cell's lowest site, from the element's gas (or diamond, or α-boron), in eV", "methods_and_checks": ["Plane-wave PAW DFT in VASP 6.6.1, as means over periodic cells of 100 to 120 atoms that learned potentials quenched. The learned potential PET-MAD-S 1.6 mapped the guest's sites and hops. r²SCAN chose among them, and relaxed the lowest site and the highest saddle. PBEsol and RPBE are single points on those structures, scaled to their own volumes of the host, and may themselves prefer others. No value includes vibrations, and the search can miss a lower site or chain. Between the cells of one glass, the activation energy of diffusion has a standard deviation of about 15%. The solution energy's is 0.06 eV for H in alloys and 0.2 eV in nitrides and carbides (of a typical 0.4 eV), 0.2 to 0.3 eV for N, O and F (about 10%), 0.3 to 0.4 eV for B, C and Cl (35 to 50%), and 0.2, 0.45 and 0.7 eV for He, S and Ar (about 20%). Br's is 0.7 eV, as large as its typical value. A smaller difference between two hosts may be chance. This sort of case hasn't been checked against measurements. For H in metallic glasses, the same calculation mostly gave barriers that were too high, by 30 to 80%, and too low a D."], "members": [{"member": "amorphous Ta₇₅Si₂₅", "note": "Its record lists doubts.", "r²SCAN": -2.51, "PBEsol": -2.2, "RPBE": -1.8}, {"member": "amorphous Ta₅₀Si₂₀N₃₀", "note": "Its record lists doubts.", "r²SCAN": -3.43, "PBEsol": -3.17, "RPBE": -2.77}, {"member": "amorphous Ta₃₆Si₁₄N₅₀", "note": "Its record lists doubts.", "r²SCAN": -4.13, "PBEsol": -3.82, "RPBE": -3.45}], "agreement": {"margin": 0.05, "all methods": {"on_each_member's_sign": {"agree": 3, "disagree": 0}, "on_each_pair's_order": {"agree": 3, "disagree": 0}}, "PBEsol against r²SCAN": {"on_each_member's_sign": {"agree": 3, "disagree": 0}, "on_each_pair's_order": {"agree": 3, "disagree": 0}, "mean_difference": 0.293, "mean_absolute_difference_as_percent_of_the_mean_size": 8.7, "mean_absolute_difference_in_changes_between_members_as_percent_of_their_mean_size": 3.1}, "RPBE against r²SCAN": {"on_each_member's_sign": {"agree": 3, "disagree": 0}, "on_each_pair's_order": {"agree": 3, "disagree": 0}, "mean_difference": 0.683, "mean_absolute_difference_as_percent_of_the_mean_size": 20.4, "mean_absolute_difference_in_changes_between_members_as_percent_of_their_mean_size": 3.1}}}, {"quantity": "the activation energy of permeation: the highest saddle on the lowest endless chain, from the element's gas (or diamond, or α-boron), in eV", "methods_and_checks": ["Plane-wave PAW DFT in VASP 6.6.1, as means over periodic cells of 100 to 120 atoms that learned potentials quenched. The learned potential PET-MAD-S 1.6 mapped the guest's sites and hops. r²SCAN chose among them, and relaxed the lowest site and the highest saddle. PBEsol and RPBE are single points on those structures, scaled to their own volumes of the host, and may themselves prefer others. No value includes vibrations, and the search can miss a lower site or chain. Between the cells of one glass, the activation energy of diffusion has a standard deviation of about 15%. The solution energy's is 0.06 eV for H in alloys and 0.2 eV in nitrides and carbides (of a typical 0.4 eV), 0.2 to 0.3 eV for N, O and F (about 10%), 0.3 to 0.4 eV for B, C and Cl (35 to 50%), and 0.2, 0.45 and 0.7 eV for He, S and Ar (about 20%). Br's is 0.7 eV, as large as its typical value. A smaller difference between two hosts may be chance. This sort of case hasn't been checked against measurements. For H in metallic glasses, the same calculation mostly gave barriers that were too high, by 30 to 80%, and too low a D."], "members": [{"member": "amorphous Ta₇₅Si₂₅", "note": "Its record lists doubts.", "r²SCAN": -0.86, "PBEsol": -0.67, "RPBE": -0.34}, {"member": "amorphous Ta₅₀Si₂₀N₃₀", "note": "Its record lists doubts.", "r²SCAN": -0.92, "PBEsol": -0.64, "RPBE": -0.43}, {"member": "amorphous Ta₃₆Si₁₄N₅₀", "note": "Its record lists doubts.", "r²SCAN": -1.36, "PBEsol": -1.37, "RPBE": -0.85}], "agreement": {"margin": 0.05, "all methods": {"on_each_member's_sign": {"agree": 3, "disagree": 0}, "on_each_pair's_order": {"agree": 2, "disagree": 0, "too_close_to_tell": 1}}, "PBEsol against r²SCAN": {"on_each_member's_sign": {"agree": 3, "disagree": 0}, "on_each_pair's_order": {"agree": 2, "disagree": 0, "too_close_to_tell": 1}, "mean_difference": 0.153, "mean_absolute_difference_as_percent_of_the_mean_size": 15.3, "mean_absolute_difference_in_changes_between_members_as_percent_of_their_mean_size": 58.0}, "RPBE against r²SCAN": {"on_each_member's_sign": {"agree": 3, "disagree": 0}, "on_each_pair's_order": {"agree": 3, "disagree": 0}, "mean_difference": 0.507, "mean_absolute_difference_as_percent_of_the_mean_size": 48.4, "mean_absolute_difference_in_changes_between_members_as_percent_of_their_mean_size": 6.0}}}, {"quantity": "the activation energy of diffusion: the highest saddle on the lowest endless chain, over the lowest site, in eV", "methods_and_checks": ["Plane-wave PAW DFT in VASP 6.6.1, as means over periodic cells of 100 to 120 atoms that learned potentials quenched. The learned potential PET-MAD-S 1.6 mapped the guest's sites and hops. r²SCAN chose among them, and relaxed the lowest site and the highest saddle. PBEsol and RPBE are single points on those structures, scaled to their own volumes of the host, and may themselves prefer others. No value includes vibrations, and the search can miss a lower site or chain. Between the cells of one glass, the activation energy of diffusion has a standard deviation of about 15%. The solution energy's is 0.06 eV for H in alloys and 0.2 eV in nitrides and carbides (of a typical 0.4 eV), 0.2 to 0.3 eV for N, O and F (about 10%), 0.3 to 0.4 eV for B, C and Cl (35 to 50%), and 0.2, 0.45 and 0.7 eV for He, S and Ar (about 20%). Br's is 0.7 eV, as large as its typical value. A smaller difference between two hosts may be chance. This sort of case hasn't been checked against measurements. For H in metallic glasses, the same calculation mostly gave barriers that were too high, by 30 to 80%, and too low a D."], "members": [{"member": "amorphous Ta₇₅Si₂₅", "note": "Its record lists doubts.", "r²SCAN": 1.65, "PBEsol": 1.53, "RPBE": 1.46}, {"member": "amorphous Ta₅₀Si₂₀N₃₀", "note": "Its record lists doubts.", "r²SCAN": 2.5, "PBEsol": 2.53, "RPBE": 2.34}, {"member": "amorphous Ta₃₆Si₁₄N₅₀", "note": "Its record lists doubts.", "r²SCAN": 2.76, "PBEsol": 2.45, "RPBE": 2.61}], "agreement": {"margin": 0.05, "all methods": {"on_each_member's_sign": {"agree": 3, "disagree": 0}, "on_each_pair's_order": {"agree": 2, "disagree": 1}}, "PBEsol against r²SCAN": {"on_each_member's_sign": {"agree": 3, "disagree": 0}, "on_each_pair's_order": {"agree": 2, "disagree": 1}, "mean_difference": -0.133, "mean_absolute_difference_as_percent_of_the_mean_size": 6.7, "mean_absolute_difference_in_changes_between_members_as_percent_of_their_mean_size": 30.6}, "RPBE against r²SCAN": {"on_each_member's_sign": {"agree": 3, "disagree": 0}, "on_each_pair's_order": {"agree": 3, "disagree": 0}, "mean_difference": -0.167, "mean_absolute_difference_as_percent_of_the_mean_size": 7.2, "mean_absolute_difference_in_changes_between_members_as_percent_of_their_mean_size": 3.6}}}]}